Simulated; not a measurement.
{"material": "perovskite SrHfO₃ with 1 Bi for Sr and 1 Na for Sr in 8 formula units, in the lowest arrangement found, stress-free", "wanted": "its permittivity, soft modes and gap, as a capacitor's dielectric", "series": ["perovskite SrMO₃ with 1 Bi for Sr and 1 Na for Sr in 8 formula units, in the lowest arrangement found, stress-free: M changes", "perovskite SrHfO₃ with 1 M for Sr and 1 Na for Sr in 8 formula units, in the lowest arrangement found, stress-free: M changes", "perovskite SrHfO₃ with 1 Bi for Sr and 1 M for Sr in 8 formula units, in the lowest arrangement found, stress-free: M changes", "perovskite SrHfO₃ with 1 Bi for Sr in 8 formula units, made neutral, in the lowest arrangement found, stress-free: what makes it neutral changes", "perovskite AHfO₃ with 1 Bi for A and 1 Na for A in 8 formula units, in the lowest arrangement found, stress-free: A changes"], "method": "Plane-wave PAW DFT in VASP 6.6.1 (a patched build, r10), at 0 K and without spin, in a neutral periodic cell, Sr₆BiNaHf₈O₂₄. It has a cutoff of 600 eV, mostly the GW potentials, a correction for Pulay stress, and 8 k-points, moved a quarter of a step off Γ. The learned potential PET-MAD relaxed all 3 distinct arrangements of the added and missing atoms. It then searched for distortions from 40 shaken starts, and PBEsol relaxed its lowest 3 minima and went on from the lowest. Each functional relaxed the atoms and the lattice itself, and went on downhill wherever a vibration at Γ was unstable, alone or with a strain, whose stiffness was taken from the learned potential. So only distortions with this cell's period were tried. Force constants are by central differences: along all 117 directions in PBEsol, and along the soft and polar ones (25 in r²SCAN+rVV10 and 23 in the LDA) in the others, with PBEsol's between the rest. Optical permittivities and Born charges are by perturbation theory, which VASP doesn't have for meta-GGAs. So each permittivity that is labelled r²SCAN+rVV10 has that functional's structure and forces, but PBEsol's optical part and Born charges on that structure. For fields of 1 MV/cm, the atoms are relaxed at fixed strain under the field's forces on their zero-field Born charges, with the symmetry that the field leaves. Gaps are on a finer mesh through Γ. A hybrid's is for the r²SCAN+rVV10 structure, as PBEsol's gap there plus the hybrid's change from it on a coarse mesh. The dielectric-dependent hybrid is PBE0 with its share of exact exchange set to 1 over PBEsol's mean optical permittivity there. In r²SCAN+rVV10 the force on an atom of Na has a numerical ripple as it crosses the real-space grid. That was measured by sliding the whole crystal rigidly, at one k-point, and taken off the force constants, though some of it remains in the structure and in the values in a field. ", "definitions": "Permittivities are relative and at fixed strain, for one domain with classical ions at 0 K, and have no part from moving walls, hopping defects or carriers. a, b and c are the conventional axes of the ideal perovskite structure, as this cell deforms them. Where it shears them, values along a, b and c are along the three perpendicular directions that lie nearest to them. A mean is a third of the trace. A numerical range is for every force constant being 0.1 eV/Å² stiffer or softer, and a permittivity is given as over a value where a direction that carries a dipole is too flat to resolve. The permittivity between two fields is the change in electric displacement over the change in field, each applied to the relaxed cell. An axis's soft mode is the lowest transverse vibration that gives at least a tenth of the ions' permittivity along it, or else the one that gives most. Where several give about a tenth, a slight change in the forces can change which that is. A negative frequency is an imaginary one. A polar distortion is one that allows a polarisation which the ions on their ideal sites wouldn't, and may be only a dopant's off-centring. Shifts are from the nearest ideal sites, less the anions' mean shift. Their polarisation has no part from the electrons, and includes that of the atoms that move around a dopant or vacancy, which isn't ferroelectricity. Space groups hold within 0.012 Å, and coordinations are Hoppe's effective ones. A cell's framework is the bonds of the cations on Hf's sites, up to 1.3 times each one's mean length. The cell counts as its phase while it keeps most of the ideal framework's bonds, gains few others, and keeps roughly its shape, so it may be tilted, distorted, or rebuilt around a dopant.", "known_errors": ["Against measurements, where the first method is judged by marks that were set beforehand. In these checks alone, a cell with any polar distortion counts as having a 1/ε of 0, since none of the measured crystals is ferroelectric.", "1/ε of zirconates, hafnates, scandates and like perovskites at room temperature, in r²SCAN+rVV10, PBEsol and the LDA: 22 values are off by a mean 10%, 13% and 11%, or with signs −2.5%, −8% and −2.3% (mark 20%). That passes.", "1/ε between undoped oxides or their axes, in r²SCAN+rVV10, PBEsol and the LDA: 20 changes are off by 23%, 24% and 26% of their mean size (mark 50%); the sign is right in 20, 20 and 20 of 20 (mark 80%). That passes. Scored again afterwards, with each polar cell's own permittivity: 20 changes are off by 24%, 26% and 26% of their mean size; the sign is right in 20, 19 and 20 of 20.", "1/ε with doping or alloying, in rutile, perovskites and MgO, where Al in rutile has only a sign, in r²SCAN+rVV10, PBEsol and the LDA: 7 changes are off by 132%, 122% and 136% of their mean size (mark 50%); the sign is right in 8, 5 and 7 of 10 (mark 80%). That misses. Scored again afterwards, with each polar cell's own permittivity: 7 changes are off by 62%, 72% and 63% of their mean size; the sign is right in 8, 6 and 7 of 10.", "The permittivity in a field has no check against measurements for such oxides.", "Undoped oxides' soft modes at room temperature, in r²SCAN+rVV10, PBEsol and the LDA: 11 values are off by a mean 17%, 27% and 15%, or with signs −14%, −27% and −9% (mark 15%). That misses.", "Undoped oxides' lattice constants at room temperature, in r²SCAN+rVV10, PBEsol and the LDA: 12 values are off by a mean 0.2%, 0.3% and 1.2%, or with signs −0.2%, −0.3% and −1.2% (mark 0.5%). That passes.", "Undoped oxides' optical permittivity, which for the first method is PBEsol's on its structure, in r²SCAN+rVV10, PBEsol and the LDA: 7 values are off by a mean 15%, 16% and 15%, or with signs 15%, 16% and 15% (mark 10%). That misses.", "Undoped oxides' gaps, mostly optical ones, in HSE06, the dielectric-dependent hybrid, r²SCAN+rVV10, PBEsol and the LDA: 18 values are off by a mean 8%, 6%, 29%, 42% and 40%, or with signs −2.6%, 3.0%, −29%, −42% and −40% (mark 10%); 11 changes are off by 38%, 20%, 38%, 48% and 43% of their mean size (mark 50%); the sign is right in 10, 11, 10, 9 and 10 of 11 (mark 80%). That passes.", "A ferroelectric cell's permittivity is that of one frozen domain. So a dopant or strain that makes it more polar can lower it here, and yet raise it at room temperature, by bringing the Curie point nearer. No such permittivity has a check against measurements.", "A finer k-mesh moved a soft mode's force constant by up to 0.1 eV/Å² in rutile, anatase and SrTiO₃, which is about 3% of a permittivity of 100, and 30% of one of 1,000. Equivalent axes can differ by as much. Four cases were repeated whole on finer meshes, which moved their gaps by under 1%.", "In the first 63 repeats in Quantum ESPRESSO, with other potentials, PBEsol's 1/ε differed by a median 3%. Soft crystals differed more: KTaO₃'s permittivity was about 330 here and 2,500 there, and BaO's 109 and 75.", "A doped cell is one arrangement, and not an average over them. So the arrangement, and the cell's shape, can decide the sign of a change, and of a trend with the share.", "The learned potential slightly favours polar forms. Of the first 135 cells that were searched again from another seed, two ended lower, by 1 and 4 meV per formula unit. "], "doubts": ["Some of these results are doubtful; see the notes after them."], "static_permittivity_along_a_b_c": {"r²SCAN+rVV10": [37.0, 33.9, 33.7], "PBEsol": [78.6, 40.4, 52.4], "LDA": [56.1, 41.0, 36.4]}, "mean_static_permittivity": {"r²SCAN+rVV10": 34.9, "PBEsol": 57.1, "LDA": 44.5}, "principal_static_permittivities": {"r²SCAN+rVV10": [30.5, 33.2, 41.0], "PBEsol": [36.4, 40.6, 94.4], "LDA": [34.7, 42.7, 56.1]}, "optical_permittivity_along_a_b_c": {"PBEsol on the r²SCAN+rVV10 structure": [4.58, 4.59, 4.65], "PBEsol": [4.61, 4.61, 4.66], "LDA": [4.64, 4.64, 4.7]}, "along a (the most polarisable axis in PBEsol)": {"static_permittivity's_numerical_range": {"r²SCAN+rVV10": [34.8, 40.3], "PBEsol": [61.3, 129], "LDA": [48.1, 71.7]}, "permittivity_between_fields_of_±1_MV_per_cm": {"r²SCAN+rVV10": 42.4, "PBEsol": 102, "LDA": 66.1}, "polarisation_gained_in_each_field_uC_per_cm2": {"r²SCAN+rVV10": [4.36, 2.96], "PBEsol": [13.67, 4.25], "LDA": [5.76, 5.76]}, "energy_stored_in_each_field_J_per_cm3": {"r²SCAN+rVV10": [2.42, 1.46], "PBEsol": [1.97, 1.91], "LDA": [3.06, 3.06]}}, "soft_mode_along_a_b_c_per_cm": {"r²SCAN+rVV10": [46, 46, 61], "PBEsol": [27, 47, 27], "LDA": [34, 48, 55]}, "its_share_of_the_ions'_permittivity": {"r²SCAN+rVV10": [0.18, 0.11, 0.12], "PBEsol": [0.63, 0.21, 0.34], "LDA": [0.52, 0.29, 0.2]}, "the_cell's_lowest_and_highest_optical_vibration_per_cm": {"PBEsol": [27, 808]}, "gap_eV": {"r²SCAN+rVV10": 4.51, "PBEsol": 4.0, "LDA": 3.96, "HSE06": 5.38, "dielectric-dependent hybrid": 5.85}, "dielectric-dependent_hybrid's_share_of_exact_exchange": 0.217, "space_group": {"r²SCAN+rVV10": "P1, with a polar distortion", "PBEsol": "P1, with a polar distortion", "LDA": "Pm, with a polar distortion"}, "a_b_c_A": {"r²SCAN+rVV10": [4.077, 4.061, 4.056], "PBEsol": [4.066, 4.062, 4.055], "LDA": [4.026, 4.026, 4.022]}, "angles_deg": {"r²SCAN+rVV10": [89.5, 90.1, 90.0], "PBEsol": [89.3, 90.0, 90.0], "LDA": [89.2, 90.0, 90.0]}, "volume_per_formula_unit_A3": {"r²SCAN+rVV10": 67.15, "PBEsol": 66.96, "LDA": 65.17}, "mean_polar_shift_of_Hf_along_a_b_c_A": {"r²SCAN+rVV10": [-0.019, 0.014, 0.02], "PBEsol": [-0.014, 0.018, 0.016], "LDA": [0.0, 0.019, 0.008]}, "polarisation_of_the_ions'_shifts_by_formal_charges_uC_per_cm2": {"r²SCAN+rVV10": 7.7, "PBEsol": 6.9, "LDA": 5.2}, "mean_angle_at_the_anions_that_join_octahedra_deg": {"r²SCAN+rVV10": 155.5, "PBEsol": 154.6, "LDA": 153.6}, "what_explains_them_in_r²SCAN+rVV10": {"by_element": {"Sr": {"mean_bond_A": 2.662, "shortest_bond_A": 2.477, "coordination": 8.1, "largest_shift_A": 0.23, "mean_PBEsol_born_charge_along_a_b_c_e": [2.54, 2.55, 2.49]}, "Bi": {"mean_bond_A": 2.418, "shortest_bond_A": 2.283, "coordination": 5.4, "largest_shift_A": 0.38, "mean_PBEsol_born_charge_along_a_b_c_e": [4.22, 3.92, 4.72]}, "Na": {"mean_bond_A": 2.597, "shortest_bond_A": 2.391, "coordination": 5.7, "largest_shift_A": 0.13, "mean_PBEsol_born_charge_along_a_b_c_e": [1.18, 1.16, 1.27]}, "Hf": {"mean_bond_A": 2.078, "shortest_bond_A": 2.018, "coordination": 6.0, "largest_shift_A": 0.1, "mean_PBEsol_born_charge_along_a_b_c_e": [5.62, 5.65, 5.74]}, "O": {"largest_shift_A": 0.54, "mean_PBEsol_born_charge_along_a_b_c_e": [-2.73, -2.73, -2.79]}}, "framework's_bonds": {"ideal": 48, "lost": 0, "new": 0}, "valence_edge": {"over_the_mean_potential_at_the_oxygen_cores_eV": 121.83, "elements'_shares": {"O": 0.85, "Bi": 0.11}}, "conduction_edge": {"over_the_mean_potential_at_the_oxygen_cores_eV": 126.33, "elements'_shares": {"Hf": 0.46, "Bi": 0.28, "O": 0.17, "Sr": 0.09}}}, "changes": {"from": "perovskite SrHfO₃, stress-free", "1000 over the mean static permittivity": {"r²SCAN+rVV10": -7.7, "PBEsol": -15.8, "LDA": -13.5, "methods_agree_on_the_sign": "yes"}, "the permittivity between fields of ±1 MV/cm along the most polarisable axis": {"r²SCAN+rVV10": 14.3, "PBEsol": 70.6, "LDA": 36.9, "methods_agree_on_the_sign": "yes"}, "the gap, in eV": {"r²SCAN+rVV10": -0.27, "PBEsol": -0.18, "LDA": -0.18, "HSE06": -0.48, "dielectric-dependent hybrid": -0.54, "methods_agree_on_the_sign": "yes"}}, "r²SCAN+rVV10_structure": {"cell_A": [[8.154, 0.002, -0.005], [0.002, 8.122, 0.036], [-0.005, 0.036, 8.112]], "fractional_positions": {"Sr": "0.0024 0.0132 0.0201; 0.0070 0.5194 0.0176; 0.0027 0.5075 0.5143; 0.4934 0.9933 0.9892; 0.4966 0.9835 0.4869; 0.4973 0.4850 0.4770", "Bi": "0.9748 0.0181 0.5306", "Na": "0.4883 0.5044 0.0029", "Hf": "0.2492 0.2509 0.2494; 0.2540 0.2533 0.7515; 0.2494 0.7502 0.2516; 0.2544 0.7494 0.7503; 0.7478 0.2526 0.2457; 0.7468 0.2578 0.7551; 0.7477 0.7460 0.2493; 0.7462 0.7437 0.7524", "O": "0.2674 0.2076 0.9995; 0.9984 0.2823 0.2154; 0.2096 0.9994 0.2877; 0.2275 0.2900 0.4999; 0.0008 0.1971 0.7581; 0.2911 0.0006 0.7177; 0.2110 0.7843 0.9991; 0.9988 0.7050 0.2752; 0.2858 0.5006 0.2157; 0.2909 0.7130 0.5008; 0.0006 0.7900 0.6952; 0.2025 0.5013 0.7793; 0.7324 0.1930 0.9984; 0.5001 0.2135 0.2806; 0.7903 0.9975 0.3014; 0.7805 0.2858 0.4993; 0.5027 0.2900 0.7288; 0.7326 0.9998 0.6927; 0.7887 0.7901 0.9986; 0.4999 0.7991 0.2262; 0.7095 0.4987 0.2097; 0.7136 0.7056 0.5005; 0.5023 0.7277 0.7939; 0.8053 0.4998 0.7824"}}, "notes_on_the_results": {"doubts": ["In PBEsol a vibration that carries a dipole is so soft that the static permittivity along a (the most polarisable axis in PBEsol) is uncertain by more than 20%.", "The functionals end in different space groups, which adds to their differences.", "In PBEsol a field of 1 MV/cm seems to switch the cell to another polarisation or form, which may even lie slightly lower, so the permittivity between the fields includes that jump, and may not be reversible.", "In r²SCAN+rVV10, PBEsol and the LDA the cell is polar, so its permittivity may be a frozen ferroelectric's, and far from that at room temperature."]}, "run_times": ["a search with the learned potential PET-MAD (40 atoms): 176 s on 16 vCPUs (Intel Xeon).", "PBEsol relaxation in VASP, 4 runs (40 atoms): 576 to 736 s each on 32 vCPUs (AMD EPYC).", "PBEsol forces on displaced atoms in VASP, 13 runs (40 atoms): 1,238 to 2,298 s each on 32 vCPUs (AMD EPYC, Intel Xeon).", "r²SCAN+rVV10 relaxation in VASP, 4 runs (40 atoms): 1,220 to 2,325 s each on 32 vCPUs (AMD EPYC, Intel Xeon).", "PBEsol permittivity and Born charges by perturbation theory in VASP, 2 runs (40 atoms): 1,613 to 2,512 s each on 32 vCPUs (AMD EPYC, Intel Xeon).", "r²SCAN+rVV10 forces on displaced atoms in VASP, 10 runs (40 atoms): 858 to 1,639 s each on 32 vCPUs (AMD EPYC, Intel Xeon).", "r²SCAN+rVV10 forces on a crystal that slides across the grid in VASP, 2 runs (40 atoms): 3,108 to 4,420 s each on 16 vCPUs (AMD EPYC).", "r²SCAN+rVV10 relaxation under constant forces in VASP, 6 runs (40 atoms): 1,236 to 2,181 s each on 32 vCPUs (AMD EPYC, Intel Xeon).", "r²SCAN+rVV10 levels on a fine mesh in VASP (40 atoms): 946 s on 32 vCPUs (AMD EPYC).", "PBEsol relaxation under constant forces in VASP, 2 runs (40 atoms): 730 to 1,180 s each on 32 vCPUs (Intel Xeon).", "PBEsol levels on a fine mesh in VASP, 2 runs (40 atoms): 416 to 691 s each on 32 vCPUs (AMD EPYC).", "LDA relaxation in VASP (40 atoms): 814 s on 32 vCPUs (Intel Xeon).", "LDA forces on displaced atoms in VASP, 3 runs (40 atoms): 273 to 1,907 s each on 32 vCPUs (AMD EPYC).", "LDA permittivity and Born charges by perturbation theory in VASP (40 atoms): 3,039 s on 32 vCPUs (AMD EPYC).", "LDA relaxation under constant forces in VASP (40 atoms): 733 s on 32 vCPUs (AMD EPYC).", "LDA levels on a fine mesh in VASP (40 atoms): 485 s on 32 vCPUs (Intel Xeon).", "HSE06 single point in VASP (40 atoms): 1,337 s on 32 vCPUs (Intel Xeon).", "dielectric-dependent hybrid single point in VASP (40 atoms): 1,348 s on 32 vCPUs (AMD EPYC)."]}